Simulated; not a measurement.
{"formula": "TiPd3", "space_group": "P6_3/mmc", "property": "dilute substitutional solute", "of": {"solute": "As"}, "method": {"name": "r²SCAN supercell, relaxed in a fixed cell and corrected for its strain", "program": "dft", "known_error": "In pure non-magnetic metals, plain r²SCAN missed 22 measured heats of solution by 0.13 eV on average and up to 0.5, 32 changes of volume by 0.6 Å³ and up to 3.8, with transition metals' the worst, and 18 bindings with a vacancy by 0.07 eV and up to 0.2, and all three heats at saturation were 0.3 to 0.7 eV too high; no compound was checked."}, "notes": ["One atom of As took the place of one of Ti or Pd in a supercell of 48 atoms that repeats every 9.5 Å, and the atoms were relaxed in the fixed cell. Each of four unlike sites was calculated.", "An element's sites are numbered in the order in which the structure lists them."], "values": {"replaces": "Ti", "site": ["Ti", "2c", "1/3", "2/3", 0.25], "heat_of_solution_from_its_element_eV": -0.23, "chemical_potential_of_the_replaced_atom_for_that_heat_from_its_element_eV": -2.16, "heat_of_solution_at_saturation_eV": 0.77, "change_of_volume_Å3_per_solute_atom": 1.6}, "structure": {"cell": {"a": 5.506, "c": 8.993}, "sites": [["Ti", "2a", 0, 0, 0], ["Ti", "2c", "1/3", "2/3", 0.25], ["Pd", "6g", 0.5, 0, 0], ["Pd", "6h", 0.8336, 0.6672, 0.25]], "relaxed_in": "r²SCAN", "starting_structure": "a calculated one from the Materials Project"}, "ground_state": {"method": "r²SCAN", "program": "dft", "energy_above_hull_meV_per_atom": 0, "magnetic_order": "none"}, "notes_on_the_results": {"notes": ["Its heat of solution on Ti2 is −0.23 eV, counted from black As (space group Cmce, not its usual form), so dissolving it gives off heat. That is for the growth of the host that favours the solute most, with a chemical potential, counted from the element at 0 K, of −2.16 eV for Ti, in equilibrium with solid TiPd₅ (structure by analogy). The heat would be 0.07 eV on Ti1, 0.69 eV on Pd2 and 0.75 eV on Pd1, in the growth that favours each. So those differences needn't be site preferences. The As prefers the site of Ti2 to that of Pd2 by 1.46 eV where the host is grown poorest in Ti, and the site of Pd2 to that of Ti2 by 0.70 eV where it is poorest in Pd. At saturation the heat on Ti2 is 0.77 eV, with chemical potentials, counted from the elements at 0 K, of −1.00 eV for As and −2.16 eV for Ti, in equilibrium with solid Pd₃As from the Materials Project. The higher the heat at saturation, the less dissolves.", "With the As on Ti2, relaxing moves the nearest atoms: 12 Pd by 0.03 Å outwards on average. The As stays on the site, and as nearest neighbours has 12 Pd at 2.79 Å. By the cell's stress and the host's bulk modulus, each atom of As would swell the crystal by 1.6 Å³, or 11% of a mean atom's volume. This state has no moments, and no run started with one on the solute.", "On Ti1 the As would change the volume by +1.5 Å³, and has 12 Pd at 2.75 to 2.80 Å. On Pd2 it would change the volume by +3.0 Å³, and has 8 Pd at 2.69 to 2.77 Å and 4 Ti at 2.86 to 2.93 Å. On Pd1 it would change the volume by +3.1 Å³, and has 8 Pd at 2.75 Å and 4 Ti at 2.81 to 2.84 Å.", "No site between the atoms was calculated. Each cell was relaxed again after the As had been pushed 0.3 Å off its place, so that no symmetry could hold it. That gained no more than 0.02 eV. A lower form may still have been missed. Zero-point motion and the entropy of vibrations are left out."]}, "run_times": {"this_property": ["Choice of a supercell: 2 s on 16 vCPUs (AMD EPYC).", "r²SCAN single point (16 atoms, 648 k-points): 96 s on 4 vCPUs (Intel Xeon Platinum 8175M).", "r²SCAN single point, 10 runs: from 15 s (16 atoms, 648 k-points) to 4.1 min (48 atoms, 6×6×6 k-mesh) on 16 vCPUs (AMD EPYC), summing to 15 min.", "r²SCAN relaxation in a fixed cell, 12 runs (48 atoms, 25 k-points): from 15 s (4 steps) to 81 s (5 steps) on 16 vCPUs (AMD EPYC), summing to 9.3 min.", "Together these used 6.5 vCPU-hours.", "Its runs, timed or not, include those on the perfect crystal, but not any shared ones behind its elements' energies and its competing phases."]}}